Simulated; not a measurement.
{"material": "amorphous Al₀.₉Si₀.₁O₀.₃₄N₀.₈ on 4H-SiC", "family": "amorphous insulators on GaN and silicon carbide", "design": {"channel": "4H-SiC", "host": "Al", "guest": "Si", "share": 0.1, "nitrogen": 0.7}, "what": "one cell of amorphous Al₀.₉Si₀.₁O₀.₃₄N₀.₈", "formula": "Al55N49O21Si6", "method": "Quenched from the melt with the learned potential PET-MAD, which also gave the vibrations, and relaxed with its cell in r²SCAN (our DFT code). The gap with vibrations is from one snapshot, so its difference from the gap at rest is noisy. A gap is at Γ. It passes over one filled level for every 20 anions, and up to as many empty ones that are spread over fewer than ten atoms. Our DFT code is version 0.2.0, and VASP is version 6.6.1, in our patched build r10. PET-MAD gives forces in two ways, as the gradient of its energy and by a quicker direct prediction, which needn't agree with it. This cell was quenched with the gradient, and the glasses in the method's own check against measurements with the direct forces. The optical permittivity is from r²SCAN in VASP.", "check_against_measurements": {"summary": "Barriers for holes were compared with 18 photoemission values from three groups, mostly of simple oxides on GaN. A change of insulator within one group's values was 0.63 eV off, against 1.03 eV for predicting no change, but among the metal oxides alone it was hardly better than predicting no change. Barriers for electrons failed the same check (1.6 eV off, no better than no change), and oxynitrides, the interface's own dipole and the other properties are unchecked.", "properties": {"barrier for holes": {"bar": "missed, with an error in a change of 0.63 eV, where 0.5 was allowed and predicting no change gives 1.03", "least_change_taken_as_resolved": "0.65 eV"}}, "failed": {"barrier for electrons": "an error in a change of 1.63 eV, against a bar of 0.50 and 1.60 for predicting no change"}}, "known_limit": "Against 12 measured cases on GaN and SiC, ten of this method's conduction edges were within about 0.8 eV, as often high as low. MgO's was about 3 eV too low, and that of an oxide of Al and Ti 1.5 eV too high. So a change in the barrier for electrons between insulators was no better than predicting none.", "caveats": ["By our own rule, a cell is partly crystallised if its cations' strongest Bragg peak is over half a perfect crystal's. Glassy ones have 0.15 to 0.4 of it, and some lie between.", "The hybrid's gaps of these glasses can miss those of real films by about 2 eV either way. Silica's is 9.9 eV against a measured 8.9 (Afanas'ev and Stesmans, 2000), and MgO's barriers on GaN are 2.3 eV for holes and 0.1 for electrons, against a measured 1.2 and 2.8 (Supardan and colleagues, 2019)."], "quench_ps": 13.8, "partly_crystallised": false, "density_g_cm3": 3.068, "optical_permittivity_zz": 3.835, "gap_ev": {"r2scan": 3.293, "hse06": 4.084, "dielectric_dependent_pbe0": 4.912, "dielectric_dependent_pbe0_with_vibrations": 4.751}, "cations": {"Al": {"anions_around": 4.109, "median_bond_angstrom": 1.881}, "Si": {"anions_around": 4.0, "median_bond_angstrom": 1.735}}, "largest_force_left_ev_angstrom": 0.031, "structure_from_learned_potential": {"lattice_angstrom": [[11.327, 0.0, 0.0], [0.0, 11.327, 0.0], [0.0, 0.0, 11.327]], "sites_fractional": [["N", 0.8369, 0.6212, 0.5357], ["Al", 0.9361, 0.6433, 0.6606], ["O", 0.7922, 0.3047, 0.9921], ["O", 0.88, 0.1225, 0.7097], ["Al", 0.2704, 0.5444, 0.4778], ["N", 0.8964, 0.084, 0.0067], ["Al", 0.8617, 0.9316, 0.9787], ["N", 0.3125, 0.0108, 0.1957], ["Al", 0.4876, 0.5057, 0.1391], ["N", 0.704, 0.4445, 0.8014], ["N", 0.387, 0.6621, 0.5142], ["Al", 0.7785, 0.8301, 0.7842], ["N", 0.2166, 0.85, 0.956], ["N", 0.4588, 0.1861, 0.1202], ["Al", 0.7049, 0.4666, 0.6251], ["Al", 0.8451, 0.3812, 0.873], ["N", 0.2541, 0.895, 0.4366], ["O", 0.9381, 0.879, 0.1167], ["N", 0.9475, 0.6431, 0.2729], ["Al", 0.5914, 0.942, 0.9191], ["N", 0.7257, 0.8554, 0.9407], ["Al", 0.4729, 0.1542, 0.9542], ["N", 0.2739, 0.3787, 0.4708], ["Al", 0.7158, 0.7305, 0.5512], ["N", 0.5115, 0.4058, 0.2711], ["O", 0.6196, 0.6839, 0.4094], ["Al", 0.5926, 0.9594, 0.6301], ["Al", 0.1326, 0.3354, 0.8674], ["Al", 0.1009, 0.8184, 0.0678], ["N", 0.6222, 0.0799, 0.9859], ["O", 0.5766, 0.6274, 0.1589], ["Al", 0.4058, 0.331, 0.7577], ["Si", 0.9367, 0.2533, 0.6909], ["Al", 0.6605, 0.3954, 0.3515], ["Al", 0.5922, 0.087, 0.1446], ["Al", 0.0432, 0.1097, 0.9462], ["N", 0.3512, 0.0523, 0.9106], ["O", 0.8113, 0.0386, 0.2271], ["Al", 0.0142, 0.1185, 0.3853], ["Al", 0.9644, 0.0387, 0.1685], ["N", 0.9924, 0.9176, 0.5887], ["Al", 0.2567, 0.001, 0.0345], ["Al", 0.9625, 0.7314, 0.8696], ["Al", 0.6279, 0.7523, 0.0373], ["O", 0.2857, 0.1002, 0.6294], ["Al", 0.3463, 0.1757, 0.2378], ["N", 0.6899, 0.2342, 0.3825], ["N", 0.2249, 0.3024, 0.2349], ["N", 0.2493, 0.2781, 0.77], ["Al", 0.1464, 0.8624, 0.8011], ["N", 0.6132, 0.6339, 0.649], ["N", 0.4462, 0.7731, 0.2778], ["O", 0.5411, 0.9309, 0.7736], ["O", 0.0552, 0.9897, 0.3025], ["Al", 0.5331, 0.5913, 0.5161], ["N", 0.0589, 0.4494, 0.1387], ["Al", 0.4496, 0.914, 0.1919], ["Al", 0.7576, 0.4296, 0.086], ["Al", 0.3133, 0.6837, 0.2101], ["Al", 0.0788, 0.2839, 0.1474], ["Al", 0.2495, 0.2572, 0.5982], ["Al", 0.9473, 0.4732, 0.2671], ["Al", 0.5245, 0.6257, 0.7921], ["N", 0.5901, 0.4385, 0.4985], ["N", 0.2415, 0.8504, 0.6644], ["Al", 0.5582, 0.3043, 0.1541], ["Al", 0.9045, 0.7066, 0.4161], ["O", 0.2357, 0.5675, 0.6363], ["O", 0.1042, 0.0207, 0.0699], ["O", 0.1177, 0.2414, 0.9986], ["N", 0.9984, 0.6959, 0.0232], ["Si", 0.5692, 0.3983, 0.8886], ["Al", 0.3733, 0.8395, 0.9109], ["N", 0.7912, 0.4217, 0.245], ["N", 0.8508, 0.5167, 0.9731], ["N", 0.5802, 0.9943, 0.2777], ["Al", 0.1997, 0.9318, 0.2883], ["Al", 0.8845, 0.7311, 0.1518], ["Al", 0.9754, 0.401, 0.5387], ["Al", 0.1255, 0.8439, 0.5384], ["O", 0.0641, 0.7231, 0.4563], ["N", 0.2346, 0.578, 0.3161], ["N", 0.3357, 0.5574, 0.0931], ["Si", 0.8607, 0.9426, 0.5196], ["Al", 0.1054, 0.6791, 0.3089], ["O", 0.6919, 0.2106, 0.1554], ["O", 0.1519, 0.1855, 0.4275], ["Al", 0.4446, 0.3379, 0.4568], ["N", 0.3768, 0.6989, 0.8224], ["Al", 0.2213, 0.4676, 0.1893], ["N", 0.8331, 0.672, 0.7865], ["N", 0.815, 0.8445, 0.4117], ["Al", 0.3162, 0.7032, 0.6671], ["Si", 0.5952, 0.7161, 0.2693], ["N", 0.7416, 0.8831, 0.628], ["O", 0.4175, 0.2936, 0.6076], ["Al", 0.7617, 0.1905, 0.5234], ["N", 0.4478, 0.4786, 0.8315], ["Al", 0.9769, 0.0015, 0.7271], ["O", 0.0533, 0.2732, 0.6044], ["N", 0.9715, 0.1978, 0.2374], ["Al", 0.7591, 0.1596, 0.0071], ["N", 0.7144, 0.7829, 0.1912], ["N", 0.4904, 0.8578, 0.0321], ["Al", 0.8071, 0.2009, 0.2705], ["Si", 0.1652, 0.3237, 0.3789], ["O", 0.0092, 0.504, 0.6544], ["N", 0.8292, 0.3313, 0.5992], ["N", 0.0701, 0.7076, 0.754], ["N", 0.8728, 0.0866, 0.4665], ["N", 0.0371, 0.4085, 0.3913], ["O", 0.6258, 0.0925, 0.5499], ["O", 0.4682, 0.9118, 0.5365], ["N", 0.931, 0.8884, 0.8382], ["Al", 0.2562, 0.1118, 0.7883], ["Al", 0.5723, 0.1162, 0.3989], ["N", 0.9761, 0.3118, 0.8215], ["Al", 0.3185, 0.9634, 0.5725], ["Al", 0.3957, 0.8043, 0.4344], ["O", 0.4322, 0.1891, 0.3803], ["Al", 0.1269, 0.5571, 0.7443], ["N", 0.6233, 0.6416, 0.9195], ["N", 0.1584, 0.4988, 0.8944], ["N", 0.5922, 0.4182, 0.0407], ["Al", 0.3228, 0.559, 0.919], ["Si", 0.7491, 0.5814, 0.8724], ["N", 0.5195, 0.2637, 0.8503], ["Al", 0.7375, 0.9179, 0.2859], ["N", 0.1798, 0.7862, 0.2075], ["Al", 0.0235, 0.5361, 0.0067], ["N", 0.1107, 0.0413, 0.8105]]}, "structure_after_r2scan": {"lattice_angstrom": [[10.92, 0.044, 0.156], [0.044, 11.938, -0.011], [0.156, -0.011, 11.108]], "sites_fractional": [["N", 0.8397, 0.6339, 0.5303], ["Al", 0.9417, 0.6288, 0.6515], ["O", 0.7958, 0.3051, 0.999], ["O", 0.8622, 0.1232, 0.7055], ["Al", 0.2734, 0.5363, 0.4807], ["N", 0.8975, 0.0803, 0.9962], ["Al", 0.8791, 0.9333, 0.9701], ["N", 0.3157, 0.0091, 0.1958], ["Al", 0.4893, 0.4968, 0.1547], ["N", 0.7059, 0.4529, 0.8068], ["N", 0.3717, 0.6664, 0.5198], ["Al", 0.7974, 0.8258, 0.7791], ["N", 0.2227, 0.8708, 0.9561], ["N", 0.4542, 0.1894, 0.12], ["Al", 0.6894, 0.4597, 0.6317], ["Al", 0.8449, 0.3836, 0.877], ["N", 0.2544, 0.8954, 0.4395], ["O", 0.9576, 0.8764, 0.1042], ["N", 0.9499, 0.6479, 0.2698], ["Al", 0.5908, 0.951, 0.9185], ["N", 0.7348, 0.8671, 0.9293], ["Al", 0.4744, 0.1653, 0.9511], ["N", 0.2769, 0.3761, 0.4681], ["Al", 0.7092, 0.7244, 0.5651], ["N", 0.5039, 0.3901, 0.2803], ["O", 0.6166, 0.6997, 0.4234], ["Al", 0.5863, 0.9485, 0.6356], ["Al", 0.1315, 0.335, 0.8637], ["Al", 0.1146, 0.8052, 0.065], ["N", 0.6229, 0.0846, 0.9806], ["O", 0.5785, 0.6011, 0.2066], ["Al", 0.4119, 0.3361, 0.7505], ["Si", 0.9218, 0.2487, 0.6918], ["Al", 0.6626, 0.393, 0.3558], ["Al", 0.5848, 0.09, 0.144], ["Al", 0.0452, 0.1295, 0.9448], ["N", 0.3479, 0.0777, 0.909], ["O", 0.8128, 0.0282, 0.2147], ["Al", 0.0193, 0.1195, 0.3836], ["Al", 0.9737, 0.0431, 0.1625], ["N", 0.9925, 0.9393, 0.5762], ["Al", 0.2636, 0.012, 0.0337], ["Al", 0.9931, 0.7265, 0.8526], ["Al", 0.6369, 0.7688, 0.0247], ["O", 0.2985, 0.0999, 0.6238], ["Al", 0.3364, 0.1728, 0.2399], ["N", 0.6744, 0.2326, 0.393], ["N", 0.223, 0.3065, 0.2314], ["N", 0.2508, 0.2825, 0.7566], ["Al", 0.1476, 0.9103, 0.8144], ["N", 0.6093, 0.6276, 0.6572], ["N", 0.4483, 0.7747, 0.2773], ["O", 0.5187, 0.9184, 0.7821], ["O", 0.0591, 0.995, 0.2992], ["Al", 0.5248, 0.5965, 0.5218], ["N", 0.0556, 0.4515, 0.1421], ["Al", 0.4512, 0.9109, 0.1931], ["Al", 0.7595, 0.4288, 0.0933], ["Al", 0.323, 0.6775, 0.2123], ["Al", 0.0705, 0.2913, 0.1518], ["Al", 0.2695, 0.2503, 0.5842], ["Al", 0.9448, 0.4831, 0.2734], ["Al", 0.5187, 0.6223, 0.8001], ["N", 0.5849, 0.4505, 0.4983], ["N", 0.232, 0.8593, 0.6762], ["Al", 0.5561, 0.299, 0.1588], ["Al", 0.9021, 0.719, 0.4116], ["O", 0.2522, 0.5374, 0.6425], ["O", 0.1124, 0.0531, 0.0675], ["O", 0.1119, 0.2566, 0.9985], ["N", 0.0125, 0.6906, 0.0132], ["Si", 0.5697, 0.4011, 0.8941], ["Al", 0.3814, 0.8289, 0.9022], ["N", 0.7883, 0.4339, 0.2519], ["N", 0.8536, 0.5137, 0.9755], ["N", 0.5768, 0.9948, 0.2763], ["Al", 0.2025, 0.9267, 0.2883], ["Al", 0.8928, 0.7341, 0.1455], ["Al", 0.964, 0.3863, 0.5381], ["Al", 0.122, 0.8491, 0.5416], ["O", 0.0635, 0.7363, 0.4546], ["N", 0.2359, 0.5759, 0.3192], ["N", 0.3386, 0.5536, 0.0957], ["Si", 0.8582, 0.9481, 0.5047], ["Al", 0.1105, 0.6806, 0.3117], ["O", 0.6926, 0.2033, 0.1629], ["O", 0.1584, 0.19, 0.4237], ["Al", 0.4498, 0.3384, 0.4421], ["N", 0.3638, 0.6894, 0.8304], ["Al", 0.22, 0.4674, 0.1925], ["N", 0.8454, 0.6733, 0.7897], ["N", 0.8216, 0.8545, 0.3965], ["Al", 0.2739, 0.698, 0.6824], ["Si", 0.5973, 0.714, 0.2758], ["N", 0.7401, 0.8759, 0.6288], ["O", 0.4345, 0.2901, 0.5989], ["Al", 0.7467, 0.1848, 0.5344], ["N", 0.4486, 0.4775, 0.8341], ["Al", 0.9747, 0.0148, 0.7175], ["O", 0.0356, 0.2608, 0.595], ["N", 0.9663, 0.1938, 0.2388], ["Al", 0.7627, 0.1638, 0.0108], ["N", 0.7125, 0.7788, 0.1825], ["N", 0.4925, 0.861, 0.0286], ["Al", 0.8012, 0.1694, 0.2897], ["Si", 0.1647, 0.3247, 0.3786], ["O", 0.9963, 0.487, 0.6526], ["N", 0.8099, 0.3249, 0.6048], ["N", 0.0887, 0.6796, 0.725], ["N", 0.8589, 0.0886, 0.452], ["N", 0.0329, 0.4066, 0.3919], ["O", 0.6165, 0.0796, 0.5575], ["O", 0.4682, 0.9025, 0.5394], ["N", 0.963, 0.8825, 0.8276], ["Al", 0.2613, 0.1271, 0.7827], ["Al", 0.5597, 0.1116, 0.4058], ["N", 0.9711, 0.3031, 0.8199], ["Al", 0.3169, 0.9613, 0.5769], ["Al", 0.3939, 0.8004, 0.4403], ["O", 0.4194, 0.1833, 0.3815], ["Al", 0.1255, 0.5291, 0.7355], ["N", 0.625, 0.6463, 0.9289], ["N", 0.1541, 0.4894, 0.893], ["N", 0.5912, 0.415, 0.0484], ["Al", 0.3185, 0.5518, 0.9218], ["Si", 0.7548, 0.5843, 0.8766], ["N", 0.527, 0.2733, 0.8492], ["Al", 0.7335, 0.9158, 0.2745], ["N", 0.1898, 0.7822, 0.2083], ["Al", 0.0244, 0.5347, 0.0085], ["N", 0.1073, 0.0641, 0.8028]]}, "run_times": ["r²SCAN and HSE06 on the channel's crystal in our DFT code (8 atoms): 8 s on 16 vCPUs (Intel Xeon).", "melt and quench of the insulator on the channel with PET-MAD, 10 runs (308 atoms): 922 to 2,103 s each on 16 vCPUs (AMD EPYC, Intel Xeon).", "r²SCAN relaxation of the stack in our DFT code, 10 runs (404 atoms): 132 to 825 s each on 16 vCPUs (AMD EPYC, Intel Xeon).", "melt, quench and vibrations of the glass with PET-MAD, on its energy's gradient, 6 runs (131 atoms): 4,932 to 5,283 s each on 4 vCPUs (AMD EPYC).", "r²SCAN relaxation of the glass in our DFT code, 6 runs (131 atoms): 84 to 414 s each on 16 vCPUs (AMD EPYC, Intel Xeon).", "levels of the glass in our DFT code, once with HSE06 and twice with dielectric-dependent PBE0, 6 runs (131 atoms): 136 to 345 s each on 16 vCPUs (AMD EPYC, Intel Xeon)."]}